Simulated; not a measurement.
{"formula": "Mo3NiB3", "space_group": "Cmcm", "property": "plasma frequency and Fermi velocity", "method": {"name": "r²SCAN", "program": "The DFT code and BoltzTraP2 26.3.1", "known_error": "In our tests on 28 metals, its plasma frequencies missed the measured ones by 13% in the median and were mostly too high, most of all in the magnets Fe and FeSn, at 1.7 and 2.6 times the measured."}, "notes": ["BoltzTraP2 interpolated the bands from 1730 irreducible k-points. The sums over the Fermi surface are at 300 K, without spin–orbit coupling. The plasma frequency is Drude's, unscreened. All electrons are taken to have one mean free path λ, which isn't calculated. Correlations that make electrons heavier are left out."], "structure": {"cell": {"a": 3.177, "b": 8.41, "c": 10.73}, "sites": [["Mo", "4c", 0, 0.0006, 0.25], ["Mo", "8f", 0, 0.287, 0.1086], ["Ni", "4a", 0, 0, 0], ["B", "4c", 0, 0.7064, 0.25], ["B", "8f", 0, 0.4122, 0.6039]], "relaxed_in": "r²SCAN", "starting_structure": "a calculated one from the Materials Project"}, "values": {"plasma_frequency_eV": 3.83, "rms_fermi_velocity_1e5_m_per_s": 4.03, "resistivity_times_mean_free_path_1e-16_ohm_m2": 14.7, "lowest_plasma_frequency_eV": 3.52, "highest_plasma_frequency_eV": 3.99, "resistivity_times_mean_free_path_along_best_axis_1e-16_ohm_m2": 13.7, "resistivity_times_mean_free_path_along_worst_axis_1e-16_ohm_m2": 15.5}, "ground_state": {"method": "r²SCAN", "program": "dft", "energy_above_hull_meV_per_atom": 0, "magnetic_order": "none"}, "notes_on_the_results": {"notes": ["The plasma frequency is 3.99 eV along b, 3.95 along c and 3.52 along a, with a root mean square of 3.83.", "The resistivity times λ is 13.7 × 10⁻¹⁶ Ω m² along b, 15.1 along c and 15.5 along a, with a harmonic mean of 14.7."]}, "run_times": {"this_property": ["r²SCAN single point with band energies, 8 runs (14 atoms, 324 k-points): from 6 s (bands at 96 k-points) to 27 s (bands at 865 k-points) on 16 vCPUs (AMD EPYC), summing to 2.2 min.", "BoltzTraP2, band interpolation and Boltzmann transport, 4 runs (14 atoms, 10 bands): from 3 s (96 irreducible k-points) to 15 s (1,730 irreducible k-points) on 4 vCPUs (Intel Xeon), summing to 27 s.", "Together these used 38 vCPU-minutes."]}}